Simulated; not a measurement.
{"step": "CH2CHCH2* → CH2CCH2* + H*", "face": "δ-Ni₂Si(100)", "about": "Part of a network of reactions for the thermal atomic layer deposition of Ni2Si on itself. The slab was cut from the crystal at rev-vdW-DF2's lattice (a = 5.016, b = 3.715, c = 7.040 Å), and is 6.9 Å thick, with its lowest 44% of atoms held and Ni outermost. In rev-vdW-DF2 it had the lowest surface energy, by only 1 to 3%, of 57 endings of 9 low-index faces that aren't polar, each in its smallest cell, at chemical potentials midway between those of the film's equilibria with its two neighbouring solids. In rev-vdW-DF2's tests of this slab with Cl, CO and an adatom, a finer k-mesh than the energies' moved an energy of adsorption by up to 0.007 eV (0.5%), a wider cell (where the site was the same) by 0.009 eV (0.7%), and more held layers by 0.07 eV (5.0%), where the percentages are of those energies' mean size. The film is taken to be this form of the crystal, though it may grow in another, or be amorphous.", "method": "Plane-wave PAW DFT in our DFT code. rev-vdW-DF2 made the structures and vibrations, from starts that learned potentials proposed, and r²SCAN+rVV10, optB88-vdW and RPBE are single points on those structures. optB88-vdW is close kin to rev-vdW-DF2, so their agreement shows little, and RPBE has no dispersion, so it binds large fragments too weakly. A star marks what is adsorbed. Each fragment is alone in its cell on a clean face, where a film that grows is crowded and rough. Energies are electronic, with no zero-point energy unless they say so. The slab is Ni48Si24, with its lowest 32 atoms held, in a cell of 1.05 nm² by 22.5 Å, with a dipole correction. Its k-mesh is 2×2 shifted for structures and 3×3 for energies, which are extrapolated from a Gaussian smearing of 0.2 eV. Each energy had a search for lower electronic states. rev-vdW-DF2's also tested for a magnet, and the other methods have spin only where it found one. Wavenumbers are with the slab held still, so by the reduced mass the stretch of a bond to one of its atoms is too low, by up to about half where that atom is much the lighter. Reactants and products are each at their lowest found, and apart, from runs that aren't among those timed here. Atoms count as bonded within 1.22 times the sum of their covalent radii plus 0.1 Å, and hollows of different stacking aren't told apart.", "search": "The learned potential PET-MAD began 18 scans and 40 guesses with the bonds half made, and refined the lowest, which it also tried at 24 other places. Another learned potential climbed from 32 copies of the lowest tops. DFT tried 3 of the lowest paths, and a lower one may exist. Moves between sites and conformers are taken to be faster than the step. One calculator jumped between all these structures, which is the likely cause of any warning on its trajectory's energy.", "known_errors": ["Against 15 barriers of small molecules on Ru, Rh, Ir and NiAl, derived from measurements (three are those of functionals that match molecular beams, one of them RPBE), the mean absolute error was 0.41 eV (46% of the mean size) in rev-vdW-DF2, 0.50 (55%) in r²SCAN+rVV10, 0.35 (39%) in optB88-vdW and 0.16 (18%) in RPBE. On average rev-vdW-DF2 put the 7 from the gas 0.56 eV (77%) too low, the 5 splittings on the surface 0.29 eV (31%) too low and the 3 recombinations 0.28 eV (22%) too high. In rev-vdW-DF2, 29 differences between them of over 0.2 eV (0.87 on average) were 58% off, and 86% had the right sign. So rev-vdW-DF2 missed our pass mark (0.2 eV and 25%, with differences under 50% off and 85% right in sign). RPBE met it. Trends between faces are barely tested. No measured case had a halogen, a precursor or a large ligand, or was on Mo or a silicide.", "A random 162 steps were searched again on PET-MAD alone, about three times as hard and from another seed. In rev-vdW-DF2 its top was over 0.1 eV lower (about 14% of a typical barrier) in 24, and that much higher in 11. Only 10 of the lower ones were converged saddles that lead to the products, and those were at most 0.5 eV lower.", "As a test of the program alone, VASP made r²SCAN+rVV10 single points on the same structures for 1099 steps of smaller fragments without spin. Its barriers differed from our DFT code's by a mean 0.004 eV (0.6% of their mean size), and by at most 0.03."], "outcome": "The top is a saddle that was converged on DFT's forces, with a negative curvature along its mode. DFT relaxations from its two sides gave the structures before and after it. Those could stop at 0.05 eV/Å, so either may be a shelf and no true minimum.", "top_above_the_reactants_eV": {"rev-vdW-DF2": 1.2, "r²SCAN+rVV10": 1.16, "optB88-vdW": 1.36, "RPBE": 1.43, "range": "0.27 eV, 21% of their mean size (0.20 eV without RPBE)"}, "reaction_energy_eV": {"rev-vdW-DF2": 0.74, "r²SCAN+rVV10": 0.72, "optB88-vdW": 0.85, "RPBE": 0.84, "range": "0.13 eV, 17% of their mean size (0.13 eV without RPBE)", "signs": "agree"}, "rates": {"about": "By transition-state theory, at kT/h over the highest in free energy of the top and the two sides, with no tunnelling, diffusion or count of equivalent paths. Where two fragments meet, a constant is per site, and is to be multiplied by both coverages. The adsorbate's atoms vibrate harmonically on a rigid slab, with imaginary modes and those under 50 cm⁻¹ raised to that, which understates the entropy of what is loosely bound.", "°C": [200, 300, 400], "forward": {"rev-vdW-DF2_zero_point_change_to_the_top_eV": -0.21, "rev-vdW-DF2_prefactor_over_the_top_at_300_°C_per_s": "1.8e+12", "log10_rate_constant_per_s": {"rev-vdW-DF2": [1.6, 3.5, 4.8], "r²SCAN+rVV10": [2.0, 3.9, 5.2], "optB88-vdW": [-0.1, 2.1, 3.7], "RPBE": [-0.9, 1.5, 3.1], "range": [2.9, 2.4, 2.1], "range_without_RPBE": [2.1, 1.8, 1.5]}}, "backward": {"rev-vdW-DF2_zero_point_change_to_the_top_eV": -0.04, "rev-vdW-DF2_prefactor_over_the_top_at_300_°C_per_s": "2.8e+12", "log10_rate_constant_per_s": {"rev-vdW-DF2": [7.9, 8.7, 9.3], "r²SCAN+rVV10": [8.2, 8.9, 9.5], "optB88-vdW": [7.4, 8.3, 8.9], "RPBE": [6.6, 7.6, 8.4], "range": [1.6, 1.3, 1.1], "range_without_RPBE": [0.8, 0.6, 0.6]}}}, "in_rev-vdW-DF2": {"apart": {"CH2CHCH2*": "C to 1 Ni (×3)", "CH2CCH2*": "C to 1 Ni (×2); C to 2 Ni", "H*": "H to 2 Ni"}, "along_the_path": {"before": {"eV_against_the_top_on_the_structures_mesh": -0.65, "parting_C4–H5_Å": 1.13, "bonded": "C to 1 Ni; C to 2 Ni (×2)"}, "top": {"eV_against_the_top_on_the_structures_mesh": 0.0, "parting_C4–H5_Å": 1.89, "bonded": "C to 1 Ni; C to 2 Ni and 1 Si (×2); H to 1 Ni"}, "after": {"eV_against_the_top_on_the_structures_mesh": -0.12, "parting_C4–H5_Å": 2.87, "bonded": "C to 1 Ni; C to 2 Ni and 1 Si (×2); H to 1 Ni and 1 Si; H to 1 Ni"}}, "at_the_top": {"bonds_to_the_slab_Å": {"C1–Ni(s)": [2.06], "C4–Ni(s)": [1.94, 2.11], "C4–Si(s)": [2.39], "H5–Ni(s)": [1.49], "C6–Ni(s)": [2.11, 2.3], "C6–Si(s)": [2.35]}, "own_bonds_Å": {"C1–H2": 1.09, "C1–H3": 1.1, "C1–C4": 1.41, "C4–C6": 1.51, "C6–H7": 1.1, "C6–H8": 1.14}, "bader_charge_e": -0.66, "bader_charges_e": {"C1": -0.12, "H2": 0.06, "H3": 0.03, "C4": -0.27, "H5": -0.09, "C6": -0.33, "H7": 0.05, "H8": 0.02}, "work_function_eV": {"clean": 4.95, "with_it": 4.63}, "d_band_centre_of_the_bonded_atoms_when_clean_eV": -1.48, "largest_move_of_a_slab_atom_Å": 0.47, "wavenumbers_cm-1": "492i 179 191 238 322 345 390 441 545 565 696 854 881 979 1040 1097 1249 1323 1431 1881 2552 2924 2999 3102", "structure_Å": "C1 0.00 0.00 1.68; H2 -0.82 0.62 2.03; H3 0.98 0.20 2.14; C4 -0.25 -1.28 1.13; H5 -1.97 -1.94 1.56; C6 0.81 -2.34 1.16; H7 1.69 -2.04 1.77; H8 0.39 -3.29 1.63; Ni(s) -0.17 0.20 -0.37; Si(s) 0.29 -1.97 -1.10; Ni(s) -1.88 -1.62 0.11; Ni(s) 2.43 -2.32 -0.47; Ni(s) 0.73 -4.11 0.01"}}, "run_times": ["a search for a fragment's poses with the learned potential PET-MAD (80 atoms): 705 s on 16 vCPUs (AMD EPYC).", "a search for a step's saddles with the learned potential PET-MAD (80 atoms): 755 s on 16 vCPUs (AMD EPYC).", "rev-vdW-DF2 search for a saddle and its ends in our DFT code, with the learned potential PET-MAD choosing the steps (80 atoms): 966 s on 16 vCPUs (AMD EPYC).", "rev-vdW-DF2 relaxation of a slab in our DFT code (72 atoms): 23 s on 16 vCPUs (AMD EPYC).", "rev-vdW-DF2 single point on a slab in our DFT code, with a search for lower electronic states, 3 runs (72 to 80 atoms): 21 to 208 s each on 16 vCPUs (AMD EPYC).", "r²SCAN+rVV10 single point on a slab in our DFT code, with a search for lower electronic states, 2 runs (72 to 80 atoms): 89 to 193 s each on 16 vCPUs (AMD EPYC).", "optB88-vdW single point on a slab in our DFT code, with a search for lower electronic states, 2 runs (72 to 80 atoms): 32 to 53 s each on 16 vCPUs (AMD EPYC).", "RPBE single point on a slab in our DFT code, with a search for lower electronic states, 2 runs (72 to 80 atoms): 26 to 29 s each on 16 vCPUs (AMD EPYC).", "searches for saddles and their ends with a learned potential, and not DFT (80 atoms): 23 s on one shared H100.", "rev-vdW-DF2 force constants of an adsorbate by finite differences in our DFT code, 2 runs (80 atoms): 234 to 551 s each on 16 vCPUs (AMD EPYC)."]}